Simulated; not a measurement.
{"formula": "Sc7In", "space_group": "Fm-3m", "property": "Bader charges", "method": {"name": "r²SCAN, with Bader's analysis of the density", "program": "our DFT code", "known_error": "In our tests on over 100 crystals, our DFT code's and VASP's mean charges of an element differed by 0.01 e in the median, and by about 0.3 e at most, in perchlorates, where our DFT code's match a calculation with all the electrons."}, "notes": ["A Bader charge is not an oxidation state: in a salt it's usually smaller, and in an alloy it also counts how the atoms share the space.", "Our own script averages the atoms' charges, and gives any maximum of the density on a bond between two like atoms of a non-metal or metalloid to those atoms.", "Electrons between the atoms, as in an electride, count as an atom's unless the density has a maximum there."], "caution": "Some of these results are doubtful; see the notes after them.", "structure": {"cell": {"a": 9.185}, "sites": [["Sc", "4a", 0, 0, 0], ["Sc", "24d", 0, 0.25, 0.25], ["In", "4b", 0.5, 0.5, 0.5]], "relaxed_in": "r²SCAN", "starting_structure": "a calculated one from the Alexandria database"}, "values": {"mean_charges_e": {"Sc": null, "In": -2.45}, "mean_basin_volumes_Å3": {"Sc": 19.3, "In": 42.5}, "electrons_outside_the_atoms_per_formula_unit": null}, "ground_state": {"method": "r²SCAN", "program": "our DFT code", "energy_above_hull_meV_per_atom": 99, "magnetic_order": "none"}, "notes_on_the_results": {"notes": ["The density has maxima away from the nuclei, whose 2.02 electrons per formula unit belong to no atom.", "Some are so faint that a small change of the density could remove them. Sc has +0.64 e with them and about +0.35 without, so its charge is not settled.", "The basins leave out 8% of the cell, where the density is under 0.001 electrons per bohr³ or belongs to no atom."]}, "run_times": {"this_property": ["Our DFT code, r²SCAN single point with Bader charges (8 atoms, 8×8×8 k-mesh): 42 s on 4 vCPUs (AMD EPYC)."]}}